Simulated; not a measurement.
{"formula": "Sr3Ge2N2", "space_group": "P2_1/m", "property": "surface energy and work function", "of": {"face": "(0 0 1)", "termination": "Sr (out of SrGe), with N at 1.24 Å, Ge (out of SrGe) at 2.65 Å and Sr at 2.82 Å beneath it as cut"}, "method": {"name": "r²SCAN on a slab", "program": "dft", "known_error": "In our r²SCAN tests, work functions were 0.2 eV too low on average and up to 0.7 (37 faces of 16 crystals), and five elements' mean surface energies within 21% of measurement; compounds' are untested."}, "notes": ["Those differ slightly, which adds to the error of any difference between the runs, and can by itself fail a check.", "The surface stress is rough: in our test on one face of a metal, it went from 0.8 to 1.9 N/m with the mesh and the thickness.", "The cut isn't flat, but goes round some atoms.", "The cut breaks 17.1 Sr–Ge (3.26 to 3.37 Å) and 5.7 Sr–N (2.55 Å) bonds per nm², for the two new faces together.", "The slab is bare and stoichiometric. A learned potential (PET-OMat) chose its cut and starting positions, from which r²SCAN relaxed it. A reconstruction may have been missed, and no other thickness was tried."], "values": {"surface_energy_J_per_m2": 1.18, "work_function_eV": 2.52, "tensile_surface_stress_averaged_over_directions_N_per_m": 0.8, "outer_atoms_move_out_from_slab_middle_A": {"Sr": -0.08}}, "structure": {"cell": {"a": 9.041, "b": 3.884, "c": 9.636, "beta": 112.44}, "sites": [["Sr", "2e", 0.0197, 0.25, 0.1702], ["Sr", "2e", 0.6194, 0.25, 0.8537], ["Sr", "2e", 0.8169, 0.25, 0.4433], ["Ge", "2e", 0.2568, 0.25, 0.8482], ["Ge", "2e", 0.4158, 0.25, 0.4437], ["N", "2e", 0.0694, 0.25, 0.6741], ["N", "2e", 0.1842, 0.25, 0.0067]], "relaxed_in": "r²SCAN", "starting_structure": "a measured one from the Crystallography Open Database", "slab": {"atoms": 28, "thickness_A": 17.8, "surface_cell": {"a": 3.88, "b": 9.04, "gamma": 90.0}}}, "ground_state": {"method": "r²SCAN", "program": "dft", "energy_above_hull_meV_per_atom": 0, "magnetic_order": "none"}, "run_times": {"this_property": ["The learned potential PET-OMat, first guess at the structure, which DFT may not use (14 atoms): 15 s on 4 vCPUs (AMD EPYC).", "The learned potential PET-OMat, screening and relaxations of candidate slabs, 3 runs (at most 112 atoms): from 95 s (1 face) to 8.8 min (15 faces) on 16 vCPUs (AMD EPYC), summing to 12 min.", "r²SCAN relaxation in a fixed cell, 3 runs (cell with vacuum): from 55 s (28 atoms, 40 k-points, 7 steps) to 90 s (56 atoms, 20 k-points, 6 steps) on 16 vCPUs (AMD EPYC), summing to 3.6 min.", "r²SCAN single point, 5 runs: from 29 s (14 atoms, 672 k-points) to 1.8 min (56 atoms, 42 k-points, cell with vacuum) on 16 vCPUs (AMD EPYC), summing to 4.8 min.", "r²SCAN single point (28 atoms, 84 k-points, cell with vacuum): 72 s on 16 vCPUs (AMD EPYC).", "Together these used 5.8 vCPU-hours.", "These runs were for 3 cuts of its faces together."]}}